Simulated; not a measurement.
{"formula": "NiRh2Te2", "space_group": "Ibam", "property": "plasma frequency and Fermi velocity", "method": {"name": "r²SCAN", "program": "The DFT code and BoltzTraP2 26.3.1", "known_error": "In our tests on 28 metals, its plasma frequencies missed the measured ones by 13% in the median and were mostly too high, most of all in the magnets Fe and FeSn, at 1.7 and 2.6 times the measured."}, "notes": ["BoltzTraP2 interpolated the bands from 202 irreducible k-points. The sums over the Fermi surface are at 300 K, without spin–orbit coupling. The plasma frequency is Drude's, unscreened. All electrons are taken to have one mean free path λ, which isn't calculated. Correlations that make electrons heavier are left out."], "structure": {"cell": {"a": 6.337, "b": 10.803, "c": 5.075}, "sites": [["Ni", "4a", 0, 0, 0.25], ["Rh", "8j", 0.1345, 0.3916, 0], ["Te", "8j", 0.2346, 0.1464, 0]], "relaxed_in": "r²SCAN", "starting_structure": "a calculated one from the Open Quantum Materials Database"}, "values": {"plasma_frequency_eV": 2.94, "rms_fermi_velocity_1e5_m_per_s": 4.17, "resistivity_times_mean_free_path_1e-16_ohm_m2": 26.1, "lowest_plasma_frequency_eV": 2.5, "highest_plasma_frequency_eV": 3.18, "resistivity_times_mean_free_path_along_best_axis_1e-16_ohm_m2": 23.4, "resistivity_times_mean_free_path_along_worst_axis_1e-16_ohm_m2": 33.8}, "ground_state": {"method": "r²SCAN", "program": "dft", "energy_above_hull_meV_per_atom": 32, "magnetic_order": "none"}, "notes_on_the_results": {"notes": ["The plasma frequency is 3.18 eV along b, 3.10 along c and 2.50 along a, with a root mean square of 2.94. On their own k-mesh, these sums have 0.33 states per eV and atom at the Fermi level.", "The resistivity times λ is 23.4 × 10⁻¹⁶ Ω m² along c, 23.4 along b and 33.8 along a, with a harmonic mean of 26.1."]}, "run_times": {"this_property": ["r²SCAN single point with band energies (10 atoms, 240 k-points, bands at 84 k-points): 34 s on 4 vCPUs (AMD EPYC).", "r²SCAN single point with band energies, 2 runs (10 atoms, 240 k-points): 11 s (bands at 202 k-points) and 19 s (bands at 320 k-points) on 16 vCPUs (AMD EPYC).", "BoltzTraP2, band interpolation and Boltzmann transport, 2 runs (10 atoms, 6 bands): 3 s (84 irreducible k-points) and 4 s (202 irreducible k-points) on 4 vCPUs (AMD EPYC).", "Together these used 11 vCPU-minutes."]}}